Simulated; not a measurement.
{"formula": "NaBrF2", "space_group": "P6_3/mmc", "property": "band gap", "method": {"name": "HSE06, without phonons or spin–orbit coupling, but for the values that name the coupling", "program": "dft", "known_error": "In our tests on 150 semiconductors to which it gave 1 to 4 eV, HSE06 missed the measured gap by 0.3 eV on average, and was up to about 1 eV too narrow in ionic ones."}, "notes": ["The change that spin–orbit coupling makes to the gap is from HSE06 made self-consistent with it.", "In our tests on 16 gaps under 4 eV, HSE06 with the coupling was 0.2 eV narrower than measured on average, and it can be 1 eV narrower in an ionic crystal."], "values": {"band_gap_eV": 3.15, "gap_type": "direct", "valence_top_at": "Γ", "conduction_bottom_at": "Γ", "least_direct_gap_eV": 3.15, "band_gap_with_spin_orbit_eV": 2.98, "least_direct_gap_with_spin_orbit_eV": 2.98}, "structure": {"cell": {"a": 3.767, "c": 11.783}, "sites": [["Na", "2a", 0, 0, 0], ["Br", "2c", "1/3", "2/3", 0.25], ["F", "4f", "1/3", "2/3", 0.0809]], "relaxed_in": "r²SCAN", "starting_structure": "a calculated one from the Alexandria database"}, "ground_state": {"method": "r²SCAN", "program": "dft", "energy_above_hull_meV_per_atom": 39, "band_gap_eV": 1.97, "magnetic_order": "none"}, "run_times": {"this_property": ["HSE06 single point (8 atoms, 72 k-points): 7 s on 16 vCPUs (Intel Xeon).", "r²SCAN+SOC single point with band energies (8 atoms, 54 k-points, with a search for the band edges over many further k-points): 9 s on 16 vCPUs (Intel Xeon).", "HSE06+SOC single point (8 atoms, 72 k-points): 12 s on 16 vCPUs (AMD EPYC).", "Together these used 7.5 vCPU-minutes."]}}